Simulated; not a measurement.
{"formula": "La3NbSb5", "space_group": "P6_3/mcm", "property": "optical response and colour of a metal", "method": {"name": "r²SCAN+rVV10", "program": "dft", "known_error": "In our tests on 21 metals, its reflectance near 633 nm missed the measured one by 4 percentage points in the median, but by 19 to 28 in copper, TiN and AuAl₂, and in an earlier test by 38 in VN."}, "notes": ["The spectrum is that of independent particles, without local fields or spin–orbit coupling. The free electrons' damping isn't calculated, but taken as 0.1 eV. The transitions between bands are smeared by 0.1 eV, and their lifetimes, which would smooth peaks and dips, are left out.", "A reflectance is a flat surface's at normal incidence, and the colour is that of its mirror reflection in daylight. They and ε are means over polarisations. The film is free-standing and has that mean ε, and the sunlight is AM1.5G. The sphere is far smaller than the wavelength, and a value for a range is a mean over photon energy. The dip is the lowest clear local minimum from 390 to 750 nm, and its place is only rough.", "r²SCAN+rVV10 misplaces the f levels of La, so the transitions from or to them are unreliable.", "The lowest plasmon is taken as the first energy at which ε₁ rises through zero with an ε₂ under 2, or under 5 if that zero is sharp. The strongest peak of energy loss can lie far higher. Over 8 eV ε₁ often grazes zero, so the plasmon can be many eV wide, and another zero could have counted. Its energy hasn't been tested against measurement."], "structure": {"cell": {"a": 9.585, "c": 6.253}, "sites": [["La", "6g", 0.3823, 0, 0.25], ["Nb", "2b", 0, 0, 0], ["Sb", "4d", "1/3", "2/3", 0], ["Sb", "6g", 0.7456, 0, 0.25]], "relaxed_in": "r²SCAN+rVV10", "starting_structure": "a calculated one from the Alexandria database"}, "values": {"unscreened_plasma_energy_of_free_electrons_eV": 2.78, "least_unscreened_plasma_energy_over_polarisations_eV": 2.02, "polarisation_of_plasmon_and_onset": "along c", "lowest_plasmon_eV": 14.81, "interband_onset_eV": null, "reflectance_percent": {"450 nm": 46, "550 nm": 49, "633 nm": 51, "650 nm": 52}, "permittivity_at_633_nm": {"ε1": 3.0, "ε2": 17}, "dip_in_reflectance": {"wavelength_nm": 480, "reflectance_percent": 43}, "interband_ε2": {"0.5 eV": 32, "0.75 eV": 28, "1 eV": 27, "1.25 eV": 23, "1.5 eV": 26, "2 eV": 17, "3 eV": 17, "5 eV": 10}, "colour_CIELAB": {"L*": 75, "a*": 2, "b*": 3, "C*": 4}, "sunlight_absorbed_by_an_opaque_piece_percent": 48, "daylight_through_a_10_nm_film_percent": 27, "width_of_hyperbolic_range_eV": 0.0, "absorption_of_a_small_sphere_in_water_um2_per_um3": {"400 to 700 nm": 13, "700 to 1350 nm": 4.8}, "mean_interband_ε2_from_800_to_2500_nm": 26}, "ground_state": {"method": "r²SCAN+rVV10", "program": "dft", "energy_above_hull_meV_per_atom": 42, "magnetic_order": "none"}, "notes_on_the_results": {"notes": ["The free electrons' plasma energy is 2.78 eV (2.0 across c and 3.9 along c). The plasmon is given for light polarised along c, where the crystal conducts best. That polarisation's ε₁ first rises through zero at 0.96 eV, but with an ε₂ of 22 that is too damped to count as a plasmon. The lowest zero that is sharp, or has little loss, is the plasmon at 14.81 eV.", "For light polarised along c, the ε₂ of the transitions between bands is already over 1 at 0.3 eV, the lowest energy that is looked at, so no onset is given. A clear window, in which it stays under 1 just above the plasmon, is looked for only where the plasmon lies under 5 eV.", "At 633 nm, by axis, ε is 8.3 + 17i across c and −7.4 + 17i along c. Depending on the polarisation, it reflects 46% across c and 61% along c, a contrast of 15 points.", "The absorption of a small sphere of it in water has no strong, clear peak between 0.5 and 5 eV, but rises to 55 μm² per μm³ by 5 eV. The sphere's plasmon needs ε₁ near −3.5 and a small ε₂.", "From 2.81 eV to 4.16 eV, ε₁ is negative for one polarisation and positive for another, and that is the widest of several such stretches. But to count as hyperbolic it has to be larger in size than ε₂ in both, and no such range is 0.05 eV wide. Within that stretch it comes nearest at 3.96 eV, where ε is 2.1 + 14i across c and −1.9 + 12i along c."]}, "run_times": {"this_property": ["r²SCAN+rVV10 single point with independent-particle optics (18 atoms, 175 k-points, 341 bands, k·p interpolation between the k-points): 1.9 min on 16 vCPUs (Intel Xeon)."]}}